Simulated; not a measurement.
{"formula": "BaGd2PdO5", "space_group": "P4/mbm", "property": "surface energy and band edges", "of": {"face": "(1 0 1)", "termination": "Gd, with 2 O at 0.29 Å beneath it as cut"}, "method": {"name": "r²SCAN on a slab, with HSE06 for the band edges that are marked so", "program": "dft", "known_error": "Magnets with a gap are untested, and on ten faces of other crystals ionisation energies were on average 0.8 eV too low in r²SCAN and 0.4 eV off in HSE06, and up to 1.7 and 1.1 too low."}, "notes": ["The slab was started in the crystal's magnetic order, and no other was tried at the face.", "The band edges are the crystal's own, and leave out the face's states in the gap.", "The moments are sizes, for each element's outermost atoms, however deep those lie. Each is within a sphere whose radius is about 0.4 of its atom's shortest bond, so a change in that bond at the face changes the value by that alone.", "The cut breaks 13.7 Gd–O (2.25 to 2.54 Å), 10.3 Ba–O (2.94 to 2.96 Å) and 3.4 Pd–O (2.00 Å) bonds per nm², for the two new faces together.", "The slab's atoms weren't shaken in DFT, so any distortion that orders the orbitals at the face may have been missed. In our tests with a U on six faces whose ions have a choice of orbitals, shaking lowered two surface energies, by 12 and 23%.", "The slab is bare and stoichiometric. A learned potential (PET-OMat, with Tb for Gd) chose its cut and starting positions, from which r²SCAN relaxed it, with its middle held. A reconstruction may have been missed.", "The remaining notes are on the crystal's structure and ground state.", "The gap in r²SCAN is typically 20 to 30% too narrow, by our tests.", "r²SCAN can choose the wrong magnetic order, or give one to a crystal that really has none."], "values": {"surface_energy_J_per_m2": 1.3, "ionisation_energy_eV": 4.15, "electron_affinity_eV": 1.61, "ionisation_energy_hse06_eV": 4.82, "electron_affinity_hse06_eV": 0.87, "gap_at_face_eV": 1.14, "empty_surface_states_below_conduction_bottom_eV": 1.39, "tensile_surface_stress_averaged_over_directions_N_per_m": 0.5, "outer_atoms_move_out_from_slab_middle_A": {"Gd": -0.26}, "moment_within_spheres_of_topmost_atoms_μB": {"Gd": 6.79}, "their_moment_within_spheres_in_the_crystal_μB": {"Gd": 6.84}}, "structure": {"cell": {"a": 6.608, "c": 5.882}, "sites": [["Ba", "2a", 0, 0, 0], ["Gd", "4h", 0.1736, 0.6736, 0.5], ["Pd", "2d", 0, 0.5, 0], ["O", "2b", 0, 0, 0.5], ["O", "8k", 0.3586, 0.8586, 0.2548]], "relaxed_in": "r²SCAN", "starting_structure": "a measured one from the Crystallography Open Database", "slab": {"atoms": 90, "thickness_A": 22.0, "surface_cell": {"a": 6.61, "b": 8.85, "gamma": 90.0}}}, "ground_state": {"method": "r²SCAN", "program": "dft", "energy_above_hull_meV_per_atom": 0, "magnetic_order": "antiferromagnetic"}, "run_times": {"this_property": ["The learned potential PET-OMat, first guess at the structure, which DFT may not use (18 atoms): 8 s on 4 vCPUs (Intel Xeon).", "The learned potential PET-OMat, screening and relaxations of candidate slabs, 3 runs (at most 96 atoms): from 83 s (1 face) to 6.4 min (13 faces) on 16 vCPUs (AMD EPYC), summing to 10 min.", "r²SCAN relaxation in a fixed cell, 6 runs (spin-polarised, cell with vacuum): from 67 s (54 atoms, 6 k-points, 7 steps) to 8.1 min (108 atoms, 6 k-points, 14 steps) on 16 vCPUs (AMD EPYC), summing to 20 min.", "r²SCAN single point, 12 runs (spin-polarised): from 14 s (36 atoms, 32 k-points) to 3.5 min (90 atoms, 12 k-points, cell with vacuum) on 16 vCPUs (AMD EPYC), summing to 20 min.", "r²SCAN single point, 2 runs (18 atoms, spin-polarised): 28 s (80 k-points) and 33 s (72 k-points) on 4 vCPUs (AMD EPYC).", "r²SCAN single point with band energies, 3 runs (spin-polarised, cell with vacuum): from 5.5 min (54 atoms, 25 k-points, bands at 20 k-points) to 7.9 min (108 atoms, 8 k-points, bands at 14 k-points) on 16 vCPUs (AMD EPYC), summing to 20 min.", "r²SCAN single point with band energies (18 atoms, 36 k-points, bands at 1 k-point, spin-polarised): 28 s on 4 vCPUs (AMD EPYC).", "HSE06 single point with band energies (18 atoms, 36 k-points, bands at 8 k-points, spin-polarised): 50 s on 16 vCPUs (AMD EPYC).", "HSE06 single point, 3 runs (spin-polarised, cell with vacuum): from 2.6 min (54 atoms, 4 k-points) to 5.1 min (72 atoms, 4 k-points) on 16 vCPUs (AMD EPYC), summing to 12 min.", "Together these used 22 vCPU-hours.", "These runs were for 3 cuts of its faces together."]}}